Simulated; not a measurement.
{"formula": "AgGaO2", "space_group": "I-42d", "property": "elastic stiffness", "method": {"name": "r²SCAN, from the stresses under strains of about 1% with the atoms relaxed, at 0 K", "program": "dft", "known_error": "In our tests of r²SCAN on semiconductors and insulators without moments, the bulk modulus was typically 6% from the measured one (167 crystals), and the shear modulus 4%, mostly too high (57). The strained cells have tetrahedra with Blöchl's correction."}, "notes": ["The constants are the independent ones, in Voigt's notation, with x along a and y in the plane of a and b.", "The first three moduli are a polycrystal's, as Hill's means of Reuss's and Voigt's bounds, and they give the sound speeds and the Debye temperature. The hydrostatic bulk modulus is a single crystal's, in the limit of zero pressure. The minimum conductivity is Cahill's estimate of what vibrations alone would carry in the same solid fully disordered, at high temperature, and isn't the crystal's.", "An elastically stable crystal can still have unstable vibrations.", "The remaining notes are on the crystal's structure and ground state.", "r²SCAN puts Cu's and Ag's filled d levels too high, so such a compound's gap is typically 0.8 to 1.5 eV too narrow, and can close."], "caution": "The crystal's structure or ground state is in some doubt; see the notes after the results.", "values": {"bulk_modulus_GPa": 114, "shear_modulus_GPa": 14.8, "young_modulus_GPa": 42.6, "poisson_ratio": 0.44, "elastically_stable": true, "elastic_constants_GPa": {"C11": 147, "C12": 122, "C13": 103, "C33": 112, "C44": 10.2, "C66": 36.8}, "density_g_per_cm3": 6.43, "hydrostatic_bulk_modulus_GPa": 110, "bulk_modulus_bounds_GPa": [110, 118], "shear_modulus_bounds_GPa": [13.0, 16.6], "universal_anisotropy_index": 1.5, "bulk_over_shear_modulus": 7.69, "young_moduli_along_x_y_z_GPa": [38.5, 38.5, 32.3], "linear_compressibilities_along_x_y_z_per_TPa": [0.97, 0.97, 7.17], "longitudinal_sound_speed_km_per_s": 4.56, "transverse_sound_speed_km_per_s": 1.52, "mean_sound_speed_km_per_s": 1.73, "debye_temperature_K": 216, "minimum_lattice_thermal_conductivity_W_per_m_K": 0.74}, "measured": ["Measured on AgGaO2 (3-layer polytype, R-3m): bulk modulus 169 GPa (powder, synchrotron XRD to 9.7 GPa).", "Measured on AgGaO2 (delafossite, R-3m): bulk modulus 172 GPa (powder, high-pressure X-ray diffraction)."], "structure": {"cell": {"a": 5.113, "c": 8.275}, "sites": [["Ag", "4a", 0, 0, 0], ["Ga", "4b", 0, 0, 0.5], ["O", "8d", 0.3373, 0.25, 0.125]], "relaxed_in": "r²SCAN", "starting_structure": "a calculated one from the Open Quantum Materials Database"}, "ground_state": {"method": "r²SCAN", "program": "dft", "energy_above_hull_meV_per_atom": 88, "magnetic_order": "none"}, "notes_on_the_results": {"notes": ["The remaining notes are on the crystal's structure and ground state.", "The crystal lies 88 meV per atom above another structure of this formula, one from the Materials Project in space group P6_3/mmc."]}, "run_times": {"this_property": ["r²SCAN relaxation in a fixed cell for the elastic constants, 5 runs (8 atoms, 13×13×13 k-mesh): from 10 s (1 step) to 39 s (6 steps) on 16 vCPUs (AMD EPYC), summing to 2.3 min.", "r²SCAN single point for the elastic constants (8 atoms, 13×13×13 k-mesh): 26 s on 4 vCPUs (AMD EPYC).", "Together these used 38 vCPU-minutes."]}}